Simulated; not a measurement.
{"formula": "Sr5Sn2Bi", "space_group": "I4/mcm", "property": "electric field gradients and quadrupole couplings", "method": {"name": "r²SCAN", "program": "dft", "known_error": "In our tests on 74 crystals, none a known magnet or with a U, 83 quadrupole couplings lay typically 10% from the measured ones, but small ones can be far off, and in four salts with nearly degenerate d orbitals Fe's Mössbauer splittings were mostly 1.6 to 3 times too large."}, "notes": ["The gradients are for atoms at rest. Vzz is the tensor's principal value of largest size. A coupling is the size of eQVzz/h, for the isotope's tabulated quadrupole moment Q (Stone, IAEA, INDC(NDS)-0833, 2021, and for Bi arXiv:2503.19488). A site's number counts its element's sites in the structure's order. The gradients are calculated with harder PAW data than usual, which can change the gradients at elements other than Bi by about a tenth.", "Spin–orbit coupling is left out, which can move the gradients at and beside Sn and Bi. In our tests it moved some heavy elements' by next to nothing, and Bi's in Bi₂Se₃ by over half.", "The gradients are those of the magnetic state, whose order, uneven filling of the orbitals or slight distortion can give a site a gradient or an asymmetry that the structure's symmetry forbids. Where it makes a site's atoms differ, the largest is given. An NQR line leaves out the hyperfine field of that order, which would split it."], "caution": "Some of these results are doubtful; see the notes after them.", "values": {"sites": {"Sr1": {"Vzz_1e21_V_per_m2": 9.86, "asymmetry": 0.0, "isotope": "87Sr", "quadrupole_coupling_size_MHz": 72.7, "highest_NQR_line_MHz": 12.1}, "Sr2": {"Vzz_1e21_V_per_m2": 1.31, "asymmetry": 0.27, "isotope": "87Sr", "quadrupole_coupling_size_MHz": 9.66, "highest_NQR_line_MHz": 1.6}, "Sn": {"Vzz_1e21_V_per_m2": 23.2, "asymmetry": 0.24}, "Bi": {"Vzz_1e21_V_per_m2": 5.35, "asymmetry": 0.0, "Vzz_axis": "along c", "isotope": "209Bi", "quadrupole_coupling_size_MHz": 54.6, "highest_NQR_line_MHz": 9.1}}}, "structure": {"cell": {"a": 8.663, "c": 16.086}, "sites": [["Sr", "4c", 0, 0, 0], ["Sr", "16l", 0.169, 0.669, 0.1435], ["Sn", "8h", 0.3776, 0.8776, 0], ["Bi", "4a", 0, 0, 0.25]], "relaxed_in": "r²SCAN", "starting_structure": "a calculated one from the Alexandria database"}, "ground_state": {"method": "r²SCAN", "program": "dft", "energy_above_hull_meV_per_atom": 0, "magnetic_order": "ferromagnetic", "kind_of_order_is_decided_in_this_method": false}, "notes_on_the_results": {"notes": ["By Löwdin's projections, Bi's p orbital along the axis of Vzz holds 1.31 electrons, and the two across it 1.33 each on average. These counts move charge from anions to cations, so they compare only between sites with like neighbours, and to about 0.03 electron. In our tests an imbalance of under 0.2 electron followed the gradient poorly.", "At Sr1, Sr2 and Sn, a coarser mesh of k-points may change the gradient by up to a quarter, or by 0.04 × 10²¹ V/m² where it is small.", "The remaining notes are on the crystal's structure and ground state.", "The magnetic order is undecided, since a rougher run with opposed spins, which are slight within the atomic spheres, ended near or below parallel spins and wasn't followed up. DFT often gives a metal weak moments that the real one lacks, so this one's may not be real."]}, "run_times": {"this_property": ["r²SCAN single point with electric field gradients, 2 runs (16 atoms, spin-polarised, 800 eV cutoff): 77 s (147 k-points) and 2.7 min (392 k-points) on 16 vCPUs (AMD EPYC).", "r²SCAN single point (16 atoms, 147 k-points, spin-polarised): 44 s on 16 vCPUs (AMD EPYC).", "Together these used 75 vCPU-minutes."]}}